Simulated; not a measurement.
{"formula": "Cu2MgSiSe4", "space_group": "Pmn2_1", "property": "point defect", "of": {"defect": "Mg on Si's site"}, "method": {"name": "r²SCAN supercell at one k-point, searched from several starting structures in PBEsol, corrected for its size, and set against HSE06's band edges, with the energies of the states that are stable or nearly so from a larger supercell of 160 atoms", "program": "VASP 6.6.1, with our DFT code for the band edges and the permittivity, and pydefect 0.10.1 for the correction", "known_error": "This sort of defect wasn't checked systematically, but donors' levels deeper than 0.1 eV were 0.4 eV from measured ones on average, and anion vacancies' 0.6 eV; formation energies were 0.5 eV off for Schottky and Frenkel pairs, nearly all in halides, and a like calculation of neutral oxygen vacancies was 0.8 eV off; those tests had no larger supercell."}, "notes": ["Charges from +2 to −2 were calculated, in a supercell of 64 atoms whose images lie 12.3 Å apart. There, at one mean-value k-point, away from Γ, VASP relaxed 24 defect structures with PBEsol, and then, with r²SCAN, the best at each charge that the defect held. A relaxation stops, often at its first step in the second functional, once it is predicted to gain under 4 meV more in the first or 8 meV in the second, and that gain is counted. One that runs out of steps may have up to 50 meV left. The size correction (after Kumagai and Oba) uses a static permittivity of 8.8 to 9.3 by axis.", "The remaining notes are on the crystal's structure and ground state.", "r²SCAN puts Cu's and Ag's filled d levels too high, so such a compound's gap is typically 0.6 to 1.1 eV too narrow, and can close."], "caution": "Some of these results are doubtful; see the notes after them.", "values": {"host_band_gap_eV": 2.1, "stable_charges": [0, -1, -2], "transition_levels": [{"charges": "0/-1", "above_valence_band_eV": 0.1, "below_conduction_band_eV": 2.0, "kind": "probably a shallow acceptor"}, {"charges": "-1/-2", "above_valence_band_eV": 0.47, "below_conduction_band_eV": 1.63}], "formation_energy_with_fermi_level_at_valence_band_top_eV": {"0": 2.65, "-1": 2.75, "-2": 3.23}, "formation_energy_with_fermi_level_in_mid_gap_eV": 1.12, "growth_for_these_energies": {"favours_the_defect": "most", "chemical_potentials_from_elements_at_0_K_eV": {"Mg": -2.36, "Si": -0.53}, "in_equilibrium_with": ["the phases into which the crystal would decompose, in its place", "elemental Cu", "solid Cu₃SiSe₄ from OQMD", "solid Mg₂SiSe₄ from the Materials Project", "solid MgSe from the Materials Project"]}, "opposite_growth": {"chemical_potentials_from_elements_at_0_K_eV": {"Mg": -2.36, "Si": -0.4}, "in_equilibrium_with": ["the phases into which the crystal would decompose, in its place", "elemental Cu", "solid Cu₃SiSe₄ from OQMD", "solid Mg₂SiSe₄ from the Materials Project", "solid Cu₄Si from our own calculations"], "adds_to_formation_energy_eV": 0.12}, "unpaired_electrons": {"0": null, "-1": 1, "-2": 0}}, "structure": {"cell": {"a": 7.955, "b": 6.782, "c": 6.514}, "sites": [["Cu", "4b", 0.2474, 0.177, 0], ["Mg", "2a", 0, 0.3461, 0.4889], ["Si", "2a", 0, 0.6764, 0.9913], ["Se", "2a", 0, 0.3533, 0.8868], ["Se", "2a", 0, 0.6967, 0.344], ["Se", "4b", 0.2315, 0.8409, 0.8678]], "relaxed_in": "r²SCAN", "starting_structure": "a measured one from the Crystallography Open Database"}, "ground_state": {"method": "r²SCAN", "program": "our DFT code", "energy_above_hull_meV_per_atom": 14, "magnetic_order": "none"}, "notes_on_the_results": {"notes": ["Aligned by the mean electrostatic potential, HSE06's valence-band top lies 0.65 eV below r²SCAN's, and its conduction-band bottom 0.11 eV above r²SCAN's, whose gap is 1.34 eV with the supercell's settings. Unless it is said below, a deep level stays put while those edges move, so its depth changes by that edge's shift.", "With r²SCAN, VASP also relaxed the states that are stable or nearly so in a larger supercell, of 160 atoms whose images lie 15.9 Å apart, and corrected them likewise. That changed their energies by +0.02 eV at +1, +0.04 eV at 0, +0.02 eV at −1 and −0.01 eV at −2. The results include those changes, while the structures, the relaxation that follows a capture and any other state's energy are the first cell's. Counting from the valence-band top, the first cell alone gave (0/−1) at 0.13 eV; (−1/−2) at 0.50 eV.", "At a charge of 0 and −1 the hole has a wide orbital made of the band's own states, so that hole's energy is counted from the valence-band top, and moves with it from r²SCAN to HSE06.", "At a charge of −2, it has 4 Se at 2.49 Å, where Si had 4 Se at 2.30 Å. At a charge of −1, with one unpaired electron, it has 4 Se at 2.50 Å, where Si had 4 Se at 2.30 Å. At a charge of 0, it has 4 Se at 2.50 Å, where Si had 4 Se at 2.30 Å.", "These energies put the crystal 14 meV per atom above its competing phases of other formulas, which is within the functional's error, so it is taken as level with them, which narrows the chemical potentials' range or fixes them.", "The following capture's numbers are only for information, and aren't settled, since a carrier has a wide orbital, which so small a cell confines. At a charge of −1 the defect can capture an electron from the conduction-band bottom, which frees 1.63 eV. The atoms then move, by 0.5 amu^½ Å in mass-weighted distance, and give 0.06 eV to phonons, so the emission peaks at 1.57 eV. Of that relaxation, 0.05 eV is the correction for the cell's size, mostly for the ions' polarisation beyond it. The motion and its forces are only those within the cell. They relax too little within the cell for the phonons' energy to be told from noise, but by a classical estimate the band is 0.13 eV wide at half its height at 300 K. The two states' parabolas cross 11.1 eV up, which is the classical barrier to capture without light. Any error in HSE06's gap passes into these energies.", "The spin isn't settled, since in the first supercell, with two unpaired electrons the charge of 0 lies only about 0.04 eV higher than with none.", "With the Fermi level at the valence-band top, the formation energy is 2.83 eV at a charge of +1. By these runs that charge is never stable, and in a larger cell the defect may not keep it.", "With the Fermi level less than 0.49 eV below the conduction-band bottom its energy is below zero, so it would form until it had pushed the Fermi level back.", "The level (0/−1) is probably shallow, since nearly all of its depth is the correction for the cell's size. Each charge's spin was chosen at a k-point that splits degenerate levels, and in PBEsol unless another came close there, so a higher one may be the true one. This Mg has no valence electron left to give once the defect's charge is −2, so at 0 the further holes are on the host's atoms. Only the nearest neighbours are listed, so longer bonds may be left out."]}, "run_times": {"this_property": ["Our DFT code, r²SCAN single point (16 atoms, 36 k-points): 23 s on 4 vCPUs (AMD EPYC).", "Our DFT code, HSE06 single point with band energies (16 atoms, 54 k-points, bands at 5 k-points): 5.0 min on 16 vCPUs (AMD EPYC).", "Our DFT code, r²SCAN single point with band energies (16 atoms, 54 k-points, bands at 4 k-points): 20 s on 4 vCPUs (AMD EPYC).", "Our DFT code, r²SCAN DFPT Γ-point phonons, permittivity and Born charges with their ground state (16 atoms, 72 k-points, further k-points of its own for the field's response): 10 min on 4 vCPUs (Intel Xeon 6975P-C).", "pydefect, finite-size charge corrections, 24 runs: 2 to 5 s each on 4 vCPUs (AMD EPYC), summing to 70 s.", "Its runs, timed or not, include those on the perfect crystal, and any on an element, but not those behind its hull of competing phases."]}}